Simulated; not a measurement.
{"formula": "K2Cu(C2O4)2·4H2O", "space_group": "P2_1/c", "property": "one free layer's structure and bands, and the energy to peel it off the crystal", "method": {"name": "r²SCAN+rVV10, with HSE06 for the gap that is marked so", "program": "dft", "known_error": "Layers with moments or a Hubbard U are all but untested against measurement, and in our tests of r²SCAN+rVV10 on others its exfoliation energies lay within the wide scatter of measurements for three crystals and 35% under the one measurement for a fourth, the gaps of 11 monolayers were on average a fifth narrower than tunnelling spectra give on a substrate (which itself narrows them), and the ionisation energies of three dichalcogenides were within 0.15 eV of the usual values on a substrate, so that with the narrow gaps their affinities came out 0.4 to 0.6 eV too large, while wide-gap BN's ionisation energy was 1.5 eV too small. Those tests were all without HSE06."}, "notes": ["Energies are for each Å² that the layer has in the crystal.", "The layers touch through hydrogen atoms and may be held by hydrogen bonds, which hold none of the crystals in our tests.", "Here k is in the reciprocal vectors of the layer's cell.", "The layer's values leave out spin–orbit coupling.", "The free layer keeps the order of spins that it has within the crystal, and no other was tried.", "The shortest contact between the crystal's layers is H–O.", "The layer was relaxed with about 14 Å of vacuum between its images, keeping its symmetry, and wasn't tested for distortions or unstable vibrations.", "The space group and the ground state are the bulk crystal's, as are the sizes of the errors in the later notes, though their warnings about the method hold for the layer too.", "The remaining notes are on the crystal's structure and ground state.", "r²SCAN binds monovalent Cu in oxides too weakly against divalent Cu and the metal, by about 0.1 eV for each Cu atom in our test against measurement. So it makes Cu₂O unstable against CuO and Cu, though the real one is stable.", "Without a U, the gap in r²SCAN+rVV10 of a compound with moments on an open d shell can be several times too narrow.", "r²SCAN+rVV10 can choose the wrong magnetic order, or give one to a crystal that really has none."], "caution": "Some of these results are doubtful; see the notes after them.", "values": {"exfoliation_energy_meV_per_Å2": null, "layer_band_gap_eV": null, "layer_spacing_in_the_crystal_Å": 7.29, "shortest_contact_between_layers_Å": 1.77}, "structure": {"free_layer": {"layer_group_in_its_standard_setting": "p-1", "cell": {"a": 3.547, "b": 10.207, "gamma": 94.38}, "columns": ["element", "x", "y", "height_Å", "moment_within_its_sphere_μB"], "atoms": [["K", 0.7989, 0.5167, -2.046, 0.0], ["K", 0.2011, 0.4833, 2.046, 0.0], ["Cu", 0.0, 0.0, 0.0, 0.67], ["H", 0.0846, 0.3847, -4.544, 0.0], ["H", 0.3574, 0.3296, -3.52, 0.0], ["H", 0.4909, 0.7913, -2.906, 0.0], ["H", 0.2326, 0.7629, -1.696, 0.0], ["H", 0.7674, 0.2371, 1.696, 0.0], ["H", 0.5091, 0.2087, 2.906, 0.0], ["H", 0.6426, 0.6704, 3.52, 0.0], ["H", 0.9154, 0.6153, 4.544, 0.0], ["C", 0.4074, 0.168, -1.614, 0.0], ["C", 0.2161, 0.2528, -0.56, 0.0], ["C", 0.7839, 0.7472, 0.56, 0.0], ["C", 0.5926, 0.832, 1.614, 0.0], ["O", 0.2873, 0.4109, -3.94, 0.0], ["O", 0.6018, 0.2223, -2.507, 0.01], ["O", 0.3411, 0.7211, -2.472, 0.0], ["O", 0.3561, 0.0439, -1.426, 0.06], ["O", 0.2673, 0.3734, -0.563, 0.01], ["O", 0.9877, 0.8141, -0.3, 0.05], ["O", 0.0123, 0.1859, 0.3, 0.05], ["O", 0.7327, 0.6266, 0.563, 0.01], ["O", 0.6439, 0.9561, 1.426, 0.06], ["O", 0.6589, 0.2789, 2.472, 0.0], ["O", 0.3982, 0.7777, 2.507, 0.01], ["O", 0.7127, 0.5891, 3.94, 0.0]], "relaxed_in": "r²SCAN+rVV10"}, "bulk_crystal": {"cell": {"a": 3.62, "b": 14.582, "c": 11.067, "beta": 105.61}, "sites": [["K", "4e", 0.2548, 0.1361, 0.5114], ["Cu", "2a", 0, 0, 0], ["H", "4e", 0.1768, 0.7125, 0.3379], ["H", "4e", 0.3562, 0.6814, 0.4723], ["H", "4e", 0.4697, 0.1289, 0.2588], ["H", "4e", 0.4733, 0.7321, 0.2007], ["C", "4e", 0.0558, 0.523, 0.7474], ["C", "4e", 0.2208, 0.0977, 0.8243], ["O", "4e", 0.139, 0.5196, 0.8625], ["O", "4e", 0.1798, 0.0319, 0.1761], ["O", "4e", 0.1913, 0.7289, 0.4242], ["O", "4e", 0.2978, 0.0926, 0.9444], ["O", "4e", 0.3562, 0.1547, 0.7663], ["O", "4e", 0.3477, 0.6722, 0.1902]], "relaxed_in": "r²SCAN+rVV10", "starting_structure": "a calculated one from the Materials Project"}}, "ground_state": {"method": "r²SCAN+rVV10", "program": "dft", "energy_above_hull_meV_per_atom": 51, "magnetic_order": "ferromagnetic", "kind_of_order_is_decided_in_this_method": false}, "notes_on_the_results": {"notes": ["As the free layer relaxes it breaks or forms bonds (H–K goes from 3.39 to 2.80 Å), so it's no longer the crystal's layer. The state of the free layer is in doubt, since its cell was still changing at our limit on its steps. So the relaxed layer's figures are unreliable, and none is given as a value. Its structure is given as its runs left it.", "The layer changes its shape when it's freed, with atoms moving by up to 1.4 Å.", "The edges of the layer's gap belong to opposite spins.", "Where the edges lie is less sure than the gap, since other valleys may come close.", "In HSE06, by the DFT code, at the same positions and without spin–orbit coupling, the layer's gap is 4.32 eV. The crystal's gap in HSE06 is 4.25 eV.", "The remaining notes are on the crystal's structure and ground state.", "The magnetic order is undecided, since the lowest states are too close to rank with confidence."]}, "run_times": {"this_property": ["r²SCAN+rVV10 single point, 8 runs (spin-polarised): from 17 s (27 atoms, 21 k-points, cell with vacuum) to 62 s (54 atoms, 42 k-points) on 16 vCPUs (AMD EPYC), summing to 5.7 min.", "r²SCAN+rVV10 relaxation in a fixed cell, 13 runs (spin-polarised): from 23 s (27 atoms, 21 k-points, cell with vacuum, 6 steps) to 1.7 min (54 atoms, 42 k-points, 7 steps) on 16 vCPUs, summing to 8.4 min.", "r²SCAN+rVV10 single point with band energies, 2 runs (27 atoms, 21 k-points, spin-polarised, cell with vacuum): 36 s (bands at 43 k-points) and 37 s (bands at 54 k-points) on 16 vCPUs (AMD EPYC).", "HSE06 single point with band energies, 2 runs (12 k-points, spin-polarised): 50 s (27 atoms, bands at 4 k-points, cell with vacuum) and 60 s (54 atoms, bands at 2 k-points) on 32 vCPUs (AMD EPYC).", "Together these used 5.1 vCPU-hours."]}}